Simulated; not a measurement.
{"material": "a (100) superlattice of rutile TiO₂ and GeO₂, with 7 and 1 planes of cations in turn, stress-free", "wanted": "its permittivity, soft modes and gap, as a capacitor's dielectric", "series": ["a (100) superlattice of rutile TiO₂ and another oxide, with 7 and 1 planes of cations in turn, stress-free: that oxide changes", "a (hkl) superlattice of rutile TiO₂ and GeO₂, with 7 and 1 planes of cations in turn, stress-free: the layers' plane changes", "a (100) superlattice of rutile TiO₂ and GeO₂, stress-free: the number of planes of each changes"], "method": "Plane-wave PAW DFT in VASP 6.6.1 (a patched build, r10), at 0 K and without spin, in a neutral periodic cell, Ti₁₄Ge₂O₃₂. It has a cutoff of 600 eV, mostly the GW potentials, a correction for Pulay stress, and 24 k-points, moved a quarter of a step off Γ. The learned potential PET-MAD searched for distortions from 34 shaken starts, and PBEsol relaxed its lowest minimum. Each functional relaxed the atoms and the lattice itself, and went on downhill wherever a vibration at Γ was unstable, alone or with a strain, whose stiffness was taken from the learned potential. So only distortions with this cell's period were tried. Force constants are by central differences: along all 141 directions in PBEsol, and along the soft and polar ones (26 in r²SCAN+rVV10 and 29 in the LDA) in the others, with PBEsol's between the rest. Optical permittivities and Born charges are by perturbation theory, which VASP doesn't have for meta-GGAs. So each permittivity that is labelled r²SCAN+rVV10 has that functional's structure and forces, but PBEsol's optical part and Born charges on that structure. For fields of 1 MV/cm, the atoms are relaxed at fixed strain under the field's forces on their zero-field Born charges, with the symmetry that the field leaves. Gaps are on a finer mesh through Γ. A hybrid's is for the r²SCAN+rVV10 structure, as PBEsol's gap there plus the hybrid's change from it on a coarse mesh. The dielectric-dependent hybrid is PBE0 with its share of exact exchange set to 1 over PBEsol's mean optical permittivity there. In r²SCAN+rVV10 the force on an atom of Ge has a numerical ripple as it crosses the real-space grid. That was measured by sliding the whole crystal rigidly, at one k-point, and taken off the force constants, though some of it remains in the structure and in the values in a field. ", "definitions": "Permittivities are relative and at fixed strain, for one domain with classical ions at 0 K, and have no part from moving walls, hopping defects or carriers. a, b and c are the conventional axes of the ideal rutile structure, as this cell deforms them. Where it shears them, values along a, b and c are along the three perpendicular directions that lie nearest to them. A mean is a third of the trace. A numerical range is for every force constant being 0.1 eV/Å² stiffer or softer, and a permittivity is given as over a value where a direction that carries a dipole is too flat to resolve. The permittivity between two fields is the change in electric displacement over the change in field, each applied to the relaxed cell. An axis's soft mode is the lowest transverse vibration that gives at least a tenth of the ions' permittivity along it, or else the one that gives most. Where several give about a tenth, a slight change in the forces can change which that is. A negative frequency is an imaginary one. A polar distortion is one that allows a polarisation which the ions on their ideal sites wouldn't, and may be only a dopant's off-centring. Shifts are from the nearest ideal sites, less the anions' mean shift. Their polarisation has no part from the electrons, and includes that of the atoms that move around a dopant or vacancy, which isn't ferroelectricity. Space groups hold within 0.012 Å, and coordinations are Hoppe's effective ones. A cell's framework is the bonds of the cations on Ti's sites, up to 1.3 times each one's mean length. The cell counts as its phase while it keeps most of the ideal framework's bonds, gains few others, and keeps roughly its shape, so it may be tilted, distorted, or rebuilt around a dopant.", "known_errors": ["Against measurements, where the first method is judged by marks that were set beforehand. In these checks alone, a cell with any polar distortion counts as having a 1/ε of 0, since none of the measured crystals is ferroelectric.", "1/ε of rutile, anatase, SnO₂ and GeO₂ at room temperature, in r²SCAN+rVV10, PBEsol and the LDA: 7 values are off by a mean 27%, 31% and 21%, or with signs −23%, −31% and −19% (mark 20%). That misses.", "1/ε of rutile, titanates and BaZrO₃ under 50 K, in r²SCAN+rVV10, PBEsol and the LDA: 6 values are off by a mean 32%, 49% and 31%, or with signs −27%, −49% and −2.7% (mark 20%). That misses.", "1/ε between undoped oxides or their axes, in r²SCAN+rVV10, PBEsol and the LDA: 20 changes are off by 23%, 24% and 26% of their mean size (mark 50%); the sign is right in 20, 20 and 20 of 20 (mark 80%). That passes. Scored again afterwards, with each polar cell's own permittivity: 20 changes are off by 24%, 26% and 26% of their mean size; the sign is right in 20, 19 and 20 of 20.", "SrTiO₃'s permittivity between ±1 MV/cm at room temperature, from a fit that is probably extrapolated, and which of two directions in rutile a field lowers more, in r²SCAN+rVV10, PBEsol and the LDA: 1 value is off by 39%, 54% and 17%, or with signs 39%, 54% and 17% (mark 30%); the sign is right in 1, 1 and 1 of 1 (mark 100%). That misses.", "Undoped oxides' soft modes at room temperature, in r²SCAN+rVV10, PBEsol and the LDA: 11 values are off by a mean 17%, 27% and 15%, or with signs −14%, −27% and −9% (mark 15%). That misses.", "Undoped oxides' lattice constants at room temperature, in r²SCAN+rVV10, PBEsol and the LDA: 12 values are off by a mean 0.2%, 0.3% and 1.2%, or with signs −0.2%, −0.3% and −1.2% (mark 0.5%). That passes.", "Undoped oxides' optical permittivity, which for the first method is PBEsol's on its structure, in r²SCAN+rVV10, PBEsol and the LDA: 7 values are off by a mean 15%, 16% and 15%, or with signs 15%, 16% and 15% (mark 10%). That misses.", "Undoped oxides' gaps, mostly optical ones, in HSE06, the dielectric-dependent hybrid, r²SCAN+rVV10, PBEsol and the LDA: 18 values are off by a mean 8%, 6%, 29%, 42% and 40%, or with signs −2.6%, 3.0%, −29%, −42% and −40% (mark 10%); 11 changes are off by 38%, 20%, 38%, 48% and 43% of their mean size (mark 50%); the sign is right in 10, 11, 10, 9 and 10 of 11 (mark 80%). That passes.", "No superlattice has a check against measurements.", "Undoped rutile TiO₂ is much too soft here. Its permittivity in r²SCAN+rVV10 is about 270 along a and 440 along c, against a measured 90 and 167 at room temperature, and 115 and 251 at 4 K (Samara and Peercy). So it probably turns polar too readily with strain or dopants. In PBEsol even the stress-free crystal distorts, by its vibration at (½, ½, ¼), which the real one doesn't.", "A ferroelectric cell's permittivity is that of one frozen domain. So a dopant or strain that makes it more polar can lower it here, and yet raise it at room temperature, by bringing the Curie point nearer. No such permittivity has a check against measurements.", "A finer k-mesh moved a soft mode's force constant by up to 0.1 eV/Å² in rutile, anatase and SrTiO₃, which is about 3% of a permittivity of 100, and 30% of one of 1,000. Equivalent axes can differ by as much. Four cases were repeated whole on finer meshes, which moved their gaps by under 1%.", "In the first 63 repeats in Quantum ESPRESSO, with other potentials, PBEsol's 1/ε differed by a median 3%. Soft crystals differed more: KTaO₃'s permittivity was about 330 here and 2,500 there, and BaO's 109 and 75.", "The learned potential slightly favours polar forms. Of the first 135 cells that were searched again from another seed, two ended lower, by 1 and 4 meV per formula unit. "], "static_permittivity_normal_to_the_layers": {"r²SCAN+rVV10": 82.9, "PBEsol": 97.5, "LDA": 75.0}, "static_permittivity_along_a_b_c": {"r²SCAN+rVV10": [82.9, 116, 281], "PBEsol": [97.6, 147, 700], "LDA": [75.0, 101, 245]}, "mean_static_permittivity": {"r²SCAN+rVV10": 160, "PBEsol": 316, "LDA": 140}, "principal_static_permittivities": {"r²SCAN+rVV10": [77.3, 122, 281], "PBEsol": [91.3, 153, 700], "LDA": [71.0, 105, 245]}, "optical_permittivity_along_a_b_c": {"PBEsol on the r²SCAN+rVV10 structure": [6.84, 6.9, 8.35], "PBEsol": [6.8, 6.86, 8.35], "LDA": [6.85, 6.92, 8.35]}, "normal to the layers": {"static_permittivity's_numerical_range": {"r²SCAN+rVV10": [80.9, 85.0], "PBEsol": [94.6, 101], "LDA": [73.4, 76.7]}, "permittivity_between_fields_of_±1_MV_per_cm": {"r²SCAN+rVV10": 82.9, "PBEsol": 96.1, "LDA": 74.6}, "polarisation_gained_in_each_field_uC_per_cm2": {"r²SCAN+rVV10": [7.26, 7.26], "PBEsol": [8.42, 8.42], "LDA": [6.51, 6.51]}, "energy_stored_in_each_field_J_per_cm3": {"r²SCAN+rVV10": [3.63, 3.63], "PBEsol": [4.18, 4.18], "LDA": [3.25, 3.25]}}, "soft_mode_along_a_b_c_per_cm": {"r²SCAN+rVV10": [187, 138, 86], "PBEsol": [117, 128, 51], "LDA": [193, 164, 118]}, "its_share_of_the_ions'_permittivity": {"r²SCAN+rVV10": [0.77, 0.14, 0.1], "PBEsol": [0.11, 0.47, 0.32], "LDA": [0.49, 0.83, 0.39]}, "the_cell's_lowest_and_highest_optical_vibration_per_cm": {"PBEsol": [51, 798]}, "gap_eV": {"r²SCAN+rVV10": 2.12, "PBEsol": 1.74, "LDA": 1.72, "HSE06": 3.33, "dielectric-dependent hybrid": 2.99}, "dielectric-dependent_hybrid's_share_of_exact_exchange": 0.136, "space_group": {"r²SCAN+rVV10": "P2/m", "PBEsol": "P2/m", "LDA": "P2/m"}, "a_b_c_A": {"r²SCAN+rVV10": [4.569, 4.562, 2.939], "PBEsol": [4.578, 4.574, 2.929], "LDA": [4.539, 4.533, 2.909]}, "angles_deg": {"r²SCAN+rVV10": [90.0, 90.0, 89.9], "PBEsol": [90.0, 90.0, 89.9], "LDA": [90.0, 90.0, 89.9]}, "volume_per_formula_unit_A3": {"r²SCAN+rVV10": 30.63, "PBEsol": 30.67, "LDA": 29.93}, "mean_polar_shift_of_Ti_along_a_b_c_A": {"r²SCAN+rVV10": [0.0, 0.0, 0.0], "PBEsol": [0.0, 0.0, 0.0], "LDA": [0.0, 0.0, 0.0]}, "what_explains_them_in_r²SCAN+rVV10": {"by_element": {"Ti": {"mean_bond_A": 1.952, "shortest_bond_A": 1.922, "coordination": 6.0, "largest_shift_A": 0.07, "mean_PBEsol_born_charge_along_a_b_c_e": [5.81, 5.98, 7.65]}, "Ge": {"mean_bond_A": 1.905, "shortest_bond_A": 1.888, "coordination": 6.0, "largest_shift_A": 0.0, "mean_PBEsol_born_charge_along_a_b_c_e": [6.25, 5.24, 4.48]}, "O": {"largest_shift_A": 0.09, "mean_PBEsol_born_charge_along_a_b_c_e": [-2.93, -2.95, -3.63]}}, "framework's_bonds": {"ideal": 96, "lost": 0, "new": 0}, "valence_edge": {"over_the_mean_potential_at_the_oxygen_cores_eV": 122.84, "elements'_shares": {"O": 0.98}}, "conduction_edge": {"over_the_mean_potential_at_the_oxygen_cores_eV": 124.97, "elements'_shares": {"Ti": 0.9, "O": 0.06}}}, "changes": {"from": "rutile TiO₂, stress-free", "1000 over the mean static permittivity": {"r²SCAN+rVV10": 3.1, "PBEsol": 1.1, "LDA": 3.0, "methods_agree_on_the_sign": "yes"}, "the gap, in eV": {"r²SCAN+rVV10": -0.09, "PBEsol": -0.13, "LDA": -0.12, "HSE06": -0.07, "dielectric-dependent hybrid": -0.01, "methods_agree_on_the_sign": "too close to tell"}}, "r²SCAN+rVV10_structure": {"cell_A": [[0.006, 4.562, 0.0], [0.0, 0.0, 5.877], [18.277, 0.022, 0.0]], "fractional_positions": {"Ti": "0.9988 0.0000 0.9964; 0.4999 0.2500 0.1231; 0.9988 0.5000 0.9964; 0.4999 0.7500 0.1231; 0.0001 0.0000 0.2488; 0.5000 0.2500 0.3750; 0.0001 0.5000 0.2488; 0.5000 0.7500 0.3750; 0.9999 0.0000 0.5012; 0.5001 0.2500 0.6269; 0.9999 0.5000 0.5012; 0.5001 0.7500 0.6269; 0.0012 0.0000 0.7536; 0.0012 0.5000 0.7536", "Ge": "0.5000 0.2500 0.8750; 0.5000 0.7500 0.8750", "O": "0.3088 0.0000 0.0741; 0.7031 0.0000 0.1716; 0.8116 0.2500 0.0455; 0.2022 0.2500 0.2002; 0.3088 0.5000 0.0741; 0.7031 0.5000 0.1716; 0.8116 0.7500 0.0455; 0.2022 0.7500 0.2002; 0.3026 0.0000 0.3263; 0.6974 0.0000 0.4237; 0.8035 0.2500 0.2976; 0.1965 0.2500 0.4524; 0.3026 0.5000 0.3263; 0.6974 0.5000 0.4237; 0.8035 0.7500 0.2976; 0.1965 0.7500 0.4524; 0.2969 0.0000 0.5784; 0.6912 0.0000 0.6759; 0.7978 0.2500 0.5498; 0.1884 0.2500 0.7045; 0.2969 0.5000 0.5784; 0.6912 0.5000 0.6759; 0.7978 0.7500 0.5498; 0.1884 0.7500 0.7045; 0.3119 0.0000 0.8272; 0.6881 0.0000 0.9228; 0.7979 0.2500 0.8031; 0.2021 0.2500 0.9469; 0.3119 0.5000 0.8272; 0.6881 0.5000 0.9228; 0.7979 0.7500 0.8031; 0.2021 0.7500 0.9469"}}, "run_times": ["a search with the learned potential PET-MAD, 3 runs (24 to 48 atoms): 45 to 176 s each on 16 vCPUs (AMD EPYC).", "PBEsol relaxation in VASP, 3 runs (48 atoms): 1,070 to 2,200 s each on 32 vCPUs (AMD EPYC, Intel Xeon).", "PBEsol forces on displaced atoms in VASP, 13 runs (48 atoms): 810 to 3,628 s each on 32 vCPUs (AMD EPYC, Intel Xeon).", "r²SCAN+rVV10 relaxation in VASP, 2 runs (48 atoms): 3,065 to 4,091 s each on 32 vCPUs (AMD EPYC).", "PBEsol permittivity and Born charges by perturbation theory in VASP, 2 runs (48 atoms): 7,806 to 8,727 s each on 32 vCPUs (AMD EPYC).", "r²SCAN+rVV10 forces on displaced atoms in VASP, 10 runs (48 atoms): 1,528 to 3,031 s each on 32 vCPUs (AMD EPYC, Intel Xeon).", "r²SCAN+rVV10 forces on a crystal that slides across the grid in VASP, 4 runs (24 to 48 atoms): 154 to 1,544 s each on 16 vCPUs (Intel Xeon).", "r²SCAN+rVV10 relaxation under constant forces in VASP (48 atoms): 3,798 s on 32 vCPUs (AMD EPYC).", "r²SCAN+rVV10 levels on a fine mesh in VASP (48 atoms): 1,522 s on 32 vCPUs (Intel Xeon).", "PBEsol relaxation under constant forces in VASP (48 atoms): 1,677 s on 32 vCPUs (AMD EPYC).", "PBEsol levels on a fine mesh in VASP, 2 runs (48 atoms): 828 to 919 s each on 32 vCPUs (AMD EPYC).", "LDA relaxation in VASP, 2 runs (48 atoms): 1,244 to 2,078 s each on 32 vCPUs (AMD EPYC).", "LDA forces on displaced atoms in VASP, 6 runs (48 atoms): 1,488 to 2,352 s each on 32 vCPUs (AMD EPYC, Intel Xeon).", "LDA permittivity and Born charges by perturbation theory in VASP (48 atoms): 6,966 s on 32 vCPUs (AMD EPYC).", "LDA relaxation under constant forces in VASP (48 atoms): 2,161 s on 32 vCPUs (Intel Xeon).", "LDA levels on a fine mesh in VASP (48 atoms): 730 s on 32 vCPUs (AMD EPYC).", "HSE06 single point in VASP, 3 runs (24 to 48 atoms): 557 to 3,522 s each on 32 vCPUs (AMD EPYC, Intel Xeon).", "dielectric-dependent hybrid single point in VASP (48 atoms): 2,427 s on 32 vCPUs (Intel Xeon).", "PBEsol relaxation in VASP, 6 runs (24 atoms): 185 to 577 s each on 16 vCPUs (AMD EPYC, Intel Xeon).", "PBEsol forces on displaced atoms in VASP, 9 runs (24 atoms): 512 to 931 s each on 16 vCPUs (AMD EPYC, Intel Xeon).", "r²SCAN+rVV10 relaxation in VASP, 4 runs (24 atoms): 936 to 1,492 s each on 16 vCPUs (AMD EPYC, Intel Xeon).", "PBEsol permittivity and Born charges by perturbation theory in VASP, 2 runs (24 atoms): 937 to 1,226 s each on 16 vCPUs (AMD EPYC).", "r²SCAN+rVV10 forces on displaced atoms in VASP, 4 runs (24 atoms): 676 to 924 s each on 16 vCPUs (AMD EPYC, Intel Xeon).", "LDA relaxation in VASP, 2 runs (24 atoms): 311 to 877 s each on 16 vCPUs (AMD EPYC).", "LDA forces on displaced atoms in VASP, 2 runs (24 atoms): 286 to 407 s each on 16 vCPUs (AMD EPYC, Intel Xeon).", "PBEsol levels on a fine mesh in VASP, 2 runs (24 atoms): 126 to 295 s each on 16 vCPUs (AMD EPYC, Intel Xeon)."]}